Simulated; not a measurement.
{"formula": "NbO2", "space_group": "P2_1/c", "property": "point defect", "of": {"defect": "interstitial H"}, "method": {"name": "HSE06 supercell at one k-point, with the atoms held where r²SCAN left them after a search in PBEsol, and corrected for its size", "program": "VASP 6.6.1, with our DFT code for the band gap and the permittivities, and pydefect 0.10.1 for the correction", "known_error": "Hydrogen's levels were 0.09 eV from measured ones on average in eight semiconductors."}, "notes": ["Charges from +1 to −1 were calculated, in a supercell of 72 atoms whose images lie 9.7 Å apart. There, at one mean-value k-point, away from Γ, VASP relaxed 15 defect structures with PBEsol, and then, with r²SCAN, the best at each charge that the defect held. A relaxation stops, often at its first step in the second functional, once it is predicted to gain under 4 meV more in the first or 8 meV in the second, and that gain is counted. One that runs out of steps may have up to 50 meV left. The size correction (after Kumagai and Oba) uses a static permittivity of 20 to 34 by axis.", "Only its likeliest places were calculated, so a lower one may have been missed. Only the nearest neighbours are listed, so longer bonds may be left out."], "caution": "Some of these results are doubtful; see the notes after them.", "structure": {"cell": {"a": 5.692, "b": 4.845, "c": 5.7, "beta": 116.53}, "sites": [["Nb", "4e", 0.2309, 0.0227, 0.2156], ["O", "4e", 0.1242, 0.7281, 0.404], ["O", "4e", 0.4045, 0.1997, 0.6083]], "relaxed_in": "r²SCAN", "starting_structure": "a calculated one from the Open Quantum Materials Database"}, "values": {"host_band_gap_eV": 1.18, "stable_charges": [1, -1], "further_charges_may_be_stable": true, "transition_levels": [{"charges": "+1/-1", "above_valence_band_eV": 1.15, "below_conduction_band_eV": 0.03}]}, "ground_state": {"method": "r²SCAN", "program": "our DFT code", "energy_above_hull_meV_per_atom": 0, "magnetic_order": "none"}, "notes_on_the_results": {"notes": ["VASP then ran HSE06 on three of the defect's structures and on the perfect cell, with the atoms held. Those are the states that were stable in r²SCAN or might become so, and the hybrid hasn't tested any other charge. The valence-band top is the perfect cell's highest level, moved by r²SCAN's step from its k-point to the true top, and the gap of 1.2 eV is HSE06's by our DFT code.", "As the Fermi level rises through the gap, the defect's charge goes from +1 to −1. (+1/−1) lies 1.15 eV above the valence-band top and 0.03 eV below the conduction-band bottom. It takes more than one electron at once, but there the charge 0 lies 0.02 eV higher by a hydrogen-like estimate, so near that a negative U isn't shown.", "Counting from the valence-band top, the study from r²SCAN's energies, in the same gap, has (+1/−1) at 0.99 eV.", "At a charge of +1, it has 1 O at 0.99 Å. At a charge of −1, it has 3 Nb at 1.86 to 1.97 Å and 3 O at 1.99 to 2.11 Å.", "The level (+1/−1) lies so near the conduction-band bottom that the charge −1 may not be stable.", "Another form of this crystal is 1 meV per atom lower, so this one may be unstable to a distortion that this supercell can't hold.", "The remaining notes are on the crystal's structure and ground state.", "In r²SCAN, a gap as narrow as this crystal's is often half the real one, or less."]}, "run_times": {"this_property": ["Our DFT code, r²SCAN single point (12 atoms, 64 k-points): 7 s on 4 vCPUs (AMD EPYC).", "Our DFT code, HSE06 single point with band energies (12 atoms, 126 k-points, bands at 3 k-points): 90 s on 16 vCPUs (AMD EPYC).", "Our DFT code, r²SCAN single point with band energies (12 atoms, 126 k-points, bands at 4 k-points): 9 s on 4 vCPUs (AMD EPYC).", "Our DFT code, r²SCAN DFPT Γ-point phonons, permittivity and Born charges with their ground state (12 atoms, 160 k-points, further k-points of its own for the field's response): 63 s on 16 vCPUs (AMD EPYC).", "pydefect, finite-size charge corrections, 17 runs: 2 to 3 s each on 4 vCPUs, summing to 44 s.", "Its runs, timed or not, include those on the perfect crystal, and the semilocal search for the defect's structures."]}}